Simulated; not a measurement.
{"formula": "Ag4Te2Se", "space_group": "C2/m", "property": "band gap", "method": {"name": "HSE06, without phonons or spin–orbit coupling, but for the values that name the coupling", "program": "dft", "known_error": "In our tests HSE06 closed several narrow gaps, of up to 0.3 eV, and an optical one of 0.75 eV. A zero can also be false where the real crystal has a lower symmetry."}, "notes": ["The calculation keeps the crystal's symmetry, so it could miss a gap that needs orbitals or charges to order, or atoms to pair.", "The remaining notes are on the crystal's structure and ground state.", "r²SCAN puts Cu's and Ag's filled d levels too high, so such a compound's gap is typically 0.6 to 1.1 eV too narrow, and can close."], "values": {"band_gap_eV": 0.0, "band_gap_with_spin_orbit_eV": 0.0}, "structure": {"cell": {"a": 12.485, "b": 4.528, "c": 7.283, "beta": 124.65}, "sites": [["Ag", "4i", 0.1652, 0, 0.8715], ["Ag", "4i", 0.3604, 0, 0.7832], ["Te", "4i", 0.3603, 0, 0.3871], ["Se", "2a", 0, 0, 0]], "relaxed_in": "r²SCAN", "starting_structure": "a calculated one from the Alexandria database"}, "ground_state": {"method": "r²SCAN", "program": "dft", "energy_above_hull_meV_per_atom": 38, "band_gap_eV": 0.0, "band_gap_with_spin_orbit_eV": 0.0, "magnetic_order": "none"}, "notes_on_the_results": {"notes": ["The valence and conduction bands overlap, by at least 0.31 eV.", "When HSE06 is made self-consistent with spin–orbit coupling, any gap is still under 0.05 eV."]}, "run_times": {"this_property": ["HSE06 single point with band energies (7 atoms, 108 k-points, bands at 14 k-points): 24 s on 16 vCPUs (AMD EPYC).", "HSE06 single point (7 atoms, 108 k-points): 23 s on 16 vCPUs (AMD EPYC).", "HSE06+SOC single point with band energies (7 atoms, 108 k-points, bands at 2 k-points): 2.6 min on 32 vCPUs (AMD EPYC).", "Together these used 95 vCPU-minutes."]}}